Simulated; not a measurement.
{"formula": "Mg3InSn2", "space_group": "Cmmm", "property": "Mössbauer parameters", "of": {"nucleus": "119Sn"}, "method": {"name": "r²SCAN", "program": "dft", "known_error": "In our tests its isomer shifts missed 27 measured ones by 0.12 mm/s on average, and its splittings were typically a quarter off, and too large for tin(II)."}, "notes": ["The parameters are for atoms at rest. Velocities are for the γ ray of 23.87 keV. The splitting has the sign of eQVzz, for the excited level's tabulated quadrupole moment Q of −132 mb (Stone, IAEA, INDC(NDS)-0833, 2021).", "The isomer shift is against CaSnO₃ or SnO₂, from the density at the nucleus by a straight line that is fitted to the measured shifts of 27 sites. How well it ranks similar crystals hasn't been tested.", "Spin–orbit coupling is left out, which can move the gradients at and beside In and Sn. In our tests it moved some heavy elements' by next to nothing, and Bi's in Bi₂Se₃ by over half.", "The remaining notes are on the crystal's structure and ground state.", "r²SCAN puts grey tin, the reference for Sn, about 0.1 eV per atom too far below white tin, the metal (against the real difference in Mehl et al., arXiv:2010.07168). So a metal's formation energy can be about 0.1 eV too high for each Sn atom, as our fit to measured intermetallics also finds, with a wide scatter. That changes its energy above the hull only where elemental Sn is a competing phase."], "values": {"sites": {"Sn": {"isomer_shift_mm_per_s": 2.41, "quadrupole_splitting_mm_per_s": 0.92, "Vzz_1e21_V_per_m2": -11.1, "asymmetry": 0.02, "Vzz_axis": "along c"}}}, "structure": {"cell": {"a": 4.66, "b": 13.923, "c": 4.286}, "sites": [["Mg", "2a", 0, 0, 0], ["Mg", "4i", 0, 0.3327, 0], ["In", "2c", 0.5, 0, 0.5], ["Sn", "4j", 0, 0.1638, 0.5]], "relaxed_in": "r²SCAN", "starting_structure": "a calculated one from the Alexandria database"}, "ground_state": {"method": "r²SCAN", "program": "dft", "energy_above_hull_meV_per_atom": 93, "magnetic_order": "none"}, "notes_on_the_results": {"notes": ["By Löwdin's projections, Sn's valence shell holds 1.71 s and 3.36 p electrons, of which the p orbital along the axis of Vzz holds 1.35 electrons, and the two across it 1.01 each on average. These counts move charge from anions to cations, so they compare only between sites with like neighbours, and to about 0.03 electron. In our tests such counts followed large changes of a gradient, but not always those of about 10%. In a few test crystals an s electron was worth about +3.6 mm/s of shift, and a p electron −0.4."]}, "run_times": {"this_property": ["r²SCAN single point with electric field gradients (6 atoms, 2,808 k-points): 15 s on 16 vCPUs (AMD EPYC).", "r²SCAN single point with electric field gradients (6 atoms, 1,350 k-points): 28 s on 4 vCPUs (AMD EPYC).", "r²SCAN single point (6 atoms, 648 k-points): 24 s on 4 vCPUs (AMD EPYC).", "Together these used 7.5 vCPU-minutes."]}}